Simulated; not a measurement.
{"formula": "NaH", "space_group": "Fm-3m", "property": "the formation energy and the cohesive energy", "method": {"name": "the RPA on formation and cohesion, starting from the crystal as relaxed in r²SCAN", "program": "VASP 6.6.1", "as_run": ["VASP calculated the energy by the RPA, with exact exchange, on r²SCAN's orbitals, for the structure that r²SCAN relaxed, and moved no atom."], "by_quantity": ["formation energy, cohesive energy: RPA"], "in_general": "Exact exchange plus correlation in the random-phase approximation (RPA), on r²SCAN's orbitals, for the relaxed crystal, its elements and most free atoms, without vibrations. It takes metals and magnets. In our tests it missed 41 measured formation enthalpies by 0.05 eV per atom on average, and r²SCAN by 0.07. Twelve light insulators' cohesive energies were 0.1 to 0.4 eV per atom below the measurements in Goldzak et al. (2022). VASP gives the exchange and correlation energies. In a second check, our DFT code repeats them for the crystal and most elements, but no free atom. Our own scripts combine and extrapolate runs with several cutoffs, k-meshes, boxes and frozen cores.", "caveats": ["The error is judged from the changes with the k-mesh and from tests against a second program. The cohesive energy's error also has an allowance for the free atoms, which is largest, and partly a guess, for an open d shell. Both errors leave out the RPA's own error.", "The RPA's orbitals, r²SCAN's and not PBEsol's, were chosen here partly because they matched measured energies and volumes slightly better, in tests that may have included this crystal.", "In our tests on seven salts of Na, the RPA's formation energies on r²SCAN's orbitals were lower in VASP than in a second program, by 0.02 to 0.04 eV per atom."]}, "notes": ["VASP calculated the energy by the RPA, with exact exchange, on r²SCAN's orbitals, for the structure that r²SCAN relaxed, and moved no atom.", "The error is judged from the changes with the k-mesh and from tests against a second program. The cohesive energy's error also has an allowance for the free atoms, which is largest, and partly a guess, for an open d shell. Both errors leave out the RPA's own error. Between two forms of one formula the elements cancel, which usually leaves an error of 0.01 to 0.025 eV per atom. The calculations went as far as 125 k-points for NaH."], "structure": {"cell": {"a": 4.794}, "sites": [["Na", "4a", 0, 0, 0], ["H", "4b", 0.5, 0.5, 0.5]], "relaxed_in": "r²SCAN", "starting_structure": "a measured one from the Crystallography Open Database"}, "values": {"formation_energy_by_the_RPA_in_eV_per_atom": -0.33, "cohesive_energy_by_the_RPA_in_eV_per_atom": 1.99}, "notes_on_the_results": {"notes": ["Formation energy by the RPA: −0.33 ± 0.03 eV per atom, from bcc Na (space group Im-3m) and H₂ molecules, whose energies were found beforehand. Solid Na is as r²SCAN+rVV10 relaxed it.", "r²SCAN itself gives a formation energy of −0.288 eV per atom.", "Cohesive energy by the RPA: 1.99 ± 0.05 eV per atom, from free atoms, without zero-point motion. For comparison, it gives 1.00 for bcc Na and 2.32 for H₂ molecules, in eV per atom.", "r²SCAN itself gives a cohesive energy of 1.99 eV per atom. On the same structure as the RPA, exact exchange alone gives 1.4 eV per atom."], "on_the_method": {"uncertainty_of_the_calculation": {"formation energy": "0.03 eV per atom", "cohesive energy": "0.05 eV per atom"}}}, "run_times": {"this_calculation": ["Choice of k-meshes: 2 s on 4 vCPUs (AMD EPYC).", "VASP, r²SCAN ground state, 4 runs (2 atoms): from 8 s (3×3×3 k-mesh) to 12 s (12×12×12 k-mesh) on 16 vCPUs, summing to 40 s.", "VASP, RPA@r²SCAN total energy with its ground state (2 atoms, 4×4×4 k-mesh, 460 eV cutoff, all bands, 307 eV response cutoff): 55 s on 16 vCPUs (AMD EPYC).", "VASP, RPA@r²SCAN total energy at reduced cutoffs with its ground state, 2 runs (2 atoms, 380 eV cutoff, bands to 220 eV, 150 eV response cutoff): 17 s (4×4×4 k-mesh) and 32 s (5×5×5 k-mesh) on 16 vCPUs (Intel Xeon).", "Together these used 39 vCPU-minutes."]}}